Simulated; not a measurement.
{"formula": "CaLa3Sn2", "space_group": "Ibam", "property": "magnetic ground state among collinear orders", "method": {"name": "r²SCAN", "program": "dft", "known_error": "On metals with no moment on V to Ni or in an f shell in our tests, it told rightly whether a magnet has a net moment or is an antiferromagnet in 4 of 7, gave moments to 7 of 18 that have no magnetic order, and made weak magnets' moments several times too large. Its competing phases and elements may have used any of our builds. Put on one zero, their energies agreed within 0.13 meV per atom in nine of ten, but about one magnetic run in fifty ended in another state."}, "notes": ["The moments are spins alone, and a site's is that within a sphere whose radius is about 0.4 of its atom's shortest bond.", "A label such as La1 counts that element's sites, in the structure's order.", "The values with spin–orbit coupling rest on a further run, with no atom moved and the spins started along c. All the others leave it out.", "The polarisation is averaged over about 0.1 eV.", "r²SCAN can give a metal moments that are too large, or that the real one lacks, and can choose the wrong order."], "caution": "Some of these results are doubtful; see the notes after them.", "values": {"magnetic_order": "ferromagnetic", "kind_of_order_is_decided_in_this_method": true, "net_moment_μB_per_formula_unit": 2.95, "magnetisation_T": 0.17, "site_moments_μB": {"Ca": 0.19, "La1": 0.49, "La2": 0.3, "Sn": -0.04}, "spin_polarisation_at_fermi_level_percent": 69, "with_spin_orbit": {"sizes_of_spin_moments_μB": {"Ca": 0.19, "La": {"from": 0.3, "to": 0.48}}, "net_spin_moment_μB_per_formula_unit": 2.96}, "without_it_on_the_same_k_points": {"sizes_of_spin_moments_μB": {"Ca": 0.19, "La": {"from": 0.3, "to": 0.49}}, "net_spin_moment_μB_per_formula_unit": 2.96}, "list_of_orders": [{"order": "parallel spins", "energy_meV_per_magnetic_atom": 0}, {"order": "spins opposed in all of the La2–La2 pairs at 7.25 Å (0.2 μB on only 2/3 of the La)", "energy_meV_per_magnetic_atom": 33}, {"order": "another order (0.4 μB on only 1/3 of the La)", "energy_meV_per_magnetic_atom": 37}]}, "structure": {"cell": {"a": 6.824, "b": 17.801, "c": 6.723}, "sites": [["Ca", "4a", 0, 0, 0.25], ["La", "4b", 0.5, 0, 0.25], ["La", "8j", 0.2493, 0.3194, 0], ["Sn", "8j", 0.2462, 0.132, 0]], "relaxed_in": "r²SCAN", "starting_structure": "a calculated one from the Alexandria database"}, "ground_state": {"method": "r²SCAN", "program": "dft", "energy_above_hull_meV_per_atom": 18}, "notes_on_the_results": {"notes": ["By their coarse meshes of k-points, the list's energies can be several meV off.", "This is the lowest state found from 14 collinear starts. The list's distances and energies, per La, are from rougher runs with fewer k-points, on the structure relaxed from parallel spins. With the two compared states relaxed and with the full k-points, the best other state lies 31 meV per La higher. The list leaves out further states, from +38 up."]}}